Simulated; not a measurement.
{"formula": "C11H9BrN2O2", "space_group": "P-1", "property": "band gap", "method": {"name": "HSE06, without phonons or spin–orbit coupling, but for the values that name the coupling", "program": "dft", "known_error": ""}, "notes": ["HSE06's band edges were sought on its k-mesh, at points where the ground state's bands lie at or near their edges, and where its own levels pointed to a narrower gap. So a place that symmetry doesn't fix is usually taken from those bands, and is only rough.", "Coordinates of k are in the reciprocal axes of the conventional cell."], "structure": {"cell": {"a": 4.871, "b": 9.219, "c": 11.614, "alpha": 79.02, "beta": 84.77, "gamma": 86.33}, "sites": [["C", "2i", 0.0055, 0.1888, 0.0976], ["C", "2i", 0.0394, 0.4441, 0.6882], ["C", "2i", 0.0358, 0.3346, 0.8954], ["C", "2i", 0.0538, 0.9692, 0.7059], ["C", "2i", 0.0644, 0.6557, 0.2151], ["C", "2i", 0.1366, 0.9286, 0.8197], ["C", "2i", 0.1876, 0.0821, 0.6139], ["C", "2i", 0.245, 0.5348, 0.7026], ["C", "2i", 0.241, 0.4286, 0.9079], ["C", "2i", 0.3455, 0.5283, 0.8113], ["C", "2i", 0.3458, 0.0066, 0.8523], ["H", "2i", 0.0413, 0.5497, 0.3965], ["H", "2i", 0.0322, 0.1628, 0.575], ["H", "2i", 0.3439, 0.138, 0.6477], ["H", "2i", 0.2337, 0.8278, 0.0345], ["H", "2i", 0.2146, 0.1702, 0.2541], ["H", "2i", 0.226, 0.7268, 0.225], ["H", "2i", 0.3196, 0.4235, 0.9924], ["H", "2i", 0.2807, 0.0279, 0.5429], ["H", "2i", 0.5061, 0.5995, 0.8216], ["O", "2i", 0.1508, 0.0935, 0.327], ["O", "2i", 0.1999, 0.2486, 0.1313], ["N", "2i", 0.0791, 0.7711, 0.0121], ["N", "2i", 0.4855, 0.9259, 0.121], ["Br", "2i", 0.3977, 0.671, 0.5716]], "relaxed_in": "r²SCAN+rVV10", "starting_structure": "a measured one from the Crystallography Open Database"}, "values": {"band_gap_eV": 3.89, "gap_type": "indirect", "valence_top_at": "zone-boundary point k = (0.5, 0, 0.5)", "conduction_bottom_at": "near k = (−0.1, 0.46, 0.17)", "least_direct_gap_eV": 3.93, "least_direct_gap_at": "zone-boundary point k = (0.5, 0.5, 0)", "band_gap_with_spin_orbit_eV": 3.89}, "ground_state": {"method": "r²SCAN+rVV10", "program": "dft", "energy_above_hull_meV_per_atom": 278, "band_gap_eV": 3.14, "magnetic_order": "none"}, "notes_on_the_results": {"notes": ["Spin–orbit coupling doesn't change the gap in r²SCAN on this structure, and so is taken not to change HSE06's.", "The remaining notes are on the crystal's structure and ground state.", "Its volume ends 6% smaller than in the measured structure from which it began. The calculation leaves out thermal and zero-point expansion."]}, "run_times": {"this_property": ["HSE06 single point with band energies (50 atoms, 12 k-points, bands at 6 k-points): 41 s on 16 vCPUs (Intel Xeon).", "r²SCAN single point, 2 runs (50 atoms): 6 s (20 k-points) and 20 s (84 k-points) on 16 vCPUs (Intel Xeon).", "r²SCAN single point with band energies, 2 runs (50 atoms, 20 k-points): 16 s (bands at 83 k-points) and 18 s (bands at 108 k-points) on 16 vCPUs.", "r²SCAN+SOC single point with band energies (50 atoms, 20 k-points, with a search for the band edges over many further k-points): 34 s on 16 vCPUs (Intel Xeon).", "Together these used 36 vCPU-minutes.", "Of these, the runs added for a study of the band edges with spin–orbit coupling (methods run: r²SCAN, r²SCAN+SOC) used 25 vCPU-minutes.", "A calculation may also rest on runs that weren't added for it."]}}